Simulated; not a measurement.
{"formula": "Ni2HfSn", "space_group": "Fm-3m", "property": "sound speeds, the Debye temperature, and rough estimates of the thermal conductivity", "method": {"name": "Christoffel's equation for sound, starting from the crystal as relaxed in AM05", "program": "VASP 6.6.1", "run_in": "AM05", "by_quantity": ["Debye temperature, longitudinal speed of sound, transverse speed of sound: AM05, from the elastic constants"], "in_general": "The elastic constants, from strained cells in the ground state's own method, give the speeds and the Debye temperature. Cahill's model gives the conductivity of a glass, and Slack's formula a rough one for the crystal, with no scattering calculated and the anharmonicity guessed from Poisson's ratio. In our test on 51 measured crystals, with r²SCAN's elastic constants, Slack's was typically off by a factor of 2.6, either way. The ground state's own program gives the stresses. Our own scripts fit the elastic constants to them, and apply the published formulas."}, "structure": {"cell": {"a": 6.19}, "sites": [["Ni", "8c", 0.25, 0.25, 0.25], ["Hf", "4a", 0, 0, 0], ["Sn", "4b", 0.5, 0.5, 0.5]], "relaxed_in": "AM05", "starting_structure": "a measured one from the Crystallography Open Database"}, "values": {"longitudinal_sound_speed_of_a_polycrystal_in_km/s": 4.62, "shear_sound_speed_of_a_polycrystal_in_km/s": 2.19, "Debye_mean_of_the_sound_speeds_in_km/s": 2.42, "highest_sound_speed_in_any_direction_in_km/s": 4.99, "lowest_sound_speed_in_any_direction_in_km/s": 1.57, "acoustic_impedance_of_a_polycrystal_in_MRayl": 53.6, "Debye_temperature_from_the_elastic_constants_in_K": 294, "least_lattice_thermal_conductivity_at_300_K_by_Cahill's_model_in_W/(m_K)": 0.76, "lattice_thermal_conductivity_at_300_K_by_Slack's_formula_in_W/(m_K)": null}, "notes_on_the_results": {"notes": ["Sound, from the elastic constants by VASP's AM05: in a polycrystal 4.62 km/s lengthwise and 2.19 in shear, from a bulk modulus of 173 GPa, a shear modulus of 55.8 GPa and a density of 11.61 g/cm³. Its acoustic impedance is 53.6 MRayl.", "The three waves' speeds in km/s are 4.27, 2.74 and 2.74 along a. Over all directions they range from 1.57 to 4.99.", "Debye temperature: 294 K, from a mean speed of 2.42 km/s, which is over the single crystal's directions and weights the slowest waves most.", "Cahill's model gives 0.76 W/(m K) at 300 K for the conductivity that its lattice would have as a glass, which is roughly the least that it could have.", "In AM05 it is a metal, whose electrons carry and scatter heat, so Slack's estimate is left out."]}, "run_times": {"this_calculation": ["The learned potential PET-OMat, finite-difference Hessian to precondition DFT's relaxation, 2 runs (4 atoms): 8 to 9 s each on 4 vCPUs (AMD EPYC).", "VASP, AM05 relaxation in a fixed cell for the elastic constants, 2 runs (4 atoms, 17×17×17 k-mesh, 2 steps): 7.5 to 8.1 min each on 16 vCPUs (AMD EPYC).", "Together these used 4.2 vCPU-hours."]}}